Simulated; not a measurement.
{"reaction": "[Ru(H₂O)₆]³⁺ + C₆H₈N₃O₂⁻ ⇌ [Ru(C₆H₈N₃O₂)(H₂O)₃]²⁺ + 3 H₂O", "what": "Binding of C₆H₈N₃O₂⁻, to give Ru(III) with 1 × L-histidinate, at a net charge of +2", "ligand": {"name": "L-histidinate", "as_a_neutral_molecule": "C₆H₉N₃O₂", "SMILES_without_its_movable_protons,_and_with_its_donors_numbered": "[NH2:1][C@@H](Cc1c[n-:5]c[n:4]1)C([O-:2])=[O:3]"}, "about": "An equilibrium in water at 25 °C and infinite dilution, of the sort that decides what wet etches, cleans and polishes dissolve and keep in solution. A complex here has one central atom, and is given in its lowest form found, with whatever number of bound waters that has. Ions and ligands are crossed to fill series, so many of these species would really precipitate, polymerise or react further, or form too slowly to be seen, and none of that is considered.", "series": ["Binding of C₆H₈N₃O₂⁻, to give M(III) with 1 × L-histidinate, at a net charge of +2", "Binding of L, with a charge of −1, to give Ru(III) with 1 × L, at a net charge of +2", "Binding of C₆H₈N₃O₂⁻, to give Ru(III) with n × L-histidinate, at a net charge of +3 − n"], "method": {"solvent": "There are two models of the water, both inside a continuum. The fuller one gives each solute 12 explicit outer waters, beyond any that are bound to its centre. The other has no outer waters. The continuum has no hydrogen bonds, and hydrates small or highly charged ions too weakly, so without outer waters a reaction that neutralises charge is often too favourable by many powers of ten.", "structures": "The learned potential OrbMol-v2, with a cheap continuum and corrections from DFT, searched the number of bound waters, the donors, the protons' places, the shape and the conformation. The lowest forms were then relaxed in B3LYP-D4 by PySCF, in C-PCM water with SMD's radii, with def2-SVP on H to F, def2-TZVP on heavier atoms (less the main groups' f functions), and diffuse functions on N, chalcogens and halogens. They were ranked by their free energy in ωB97M-V, the main method, less 8 kJ/mol for each bound water, which is our estimate of its gain from outer waters. The lowest was given outer waters, as were any close second and any likely form with one or two more bound waters, which may last only among outer ones. The lowest of those was then taken, by that method and the potential's vibrations, or by DFT's own where those were in doubt. It's used in every method. The model with no outer waters uses the form from which that cluster was begun, which needn't be its own lowest. Except under its clusters, a species is described below as it is with no outer waters.", "outer_waters": "The learned potential searched about 250 arrangements of the outer waters on that form, and B3LYP-D4 relaxed the whole of the likeliest cluster in which the solute keeps its protons and ligands. Its vibrations are from one-sided differences of DFT's forces, less the potential's estimate of their anharmonic error. A solute X has the chemical potential of X(H₂O)₁₂, less that of (H₂O)₁₂ at a twelfth of the liquid's concentration. One minimum so stands for the liquid's many arrangements. Bound waters may come off as it relaxes, which leaves more than 12 outer ones, and those further ones are subtracted at water's own chemical potential. The solute's conformation isn't searched again among the waters, so it may keep an inner hydrogen bond that they would really open. A free ligand, or an ion with only water's ligands, usually has the mean of two or three independent searches. Any CCSD(T) value with outer waters is ωB97M-V's, plus what CCSD(T) changes in the reaction without them, in which each proton is for this counted as H₃O⁺ less H₂O. There is none if a species has another form among the waters.", "free_energies": "All methods share the terms for nuclear motion: a rigid rotor with B3LYP-D4's unscaled harmonic vibrations, from differences of its forces, with Grimme's free-rotor entropy for modes under about 100 cm⁻¹. Small imaginary wavenumbers, which waters' nearly free turns often give, count as real. The terms include the spin's multiplicity and the symmetry number, which for a complex and its clusters is that of its donors on the nearest ideal polyhedron, halved if it's chiral and its ligand isn't. A linear complex has the whole molecule's, if that is larger. Other forms, conformers and orbital degeneracy aren't counted. Solutes are at 1 mol/L, and water is the pure liquid.", "energies": "Final energies are single points by PySCF, in the def2-TZVPD basis with density fitting, in SMD's continuum of water at 25 °C, with SMD18's radii for Br and I and at least 2 Å for each metal. Elements past Kr have def2's scalar-relativistic core potentials, and there is no other relativity, no spin–orbit coupling and no counterpoise correction. The second continuum is C-PCM, with 1.2 times the van der Waals radii (1.32 Å for H, and at least 2.4 Å for metals) and no surface tensions. The values in a vacuum are on the same structures. There most ions with two or more negative charges don't bind their last electrons, which only the basis holds in. ωB97M-V was repeated in def2-QZVPPD, as a check of the basis. Psi4 repeated ωB97M-V as a second code, with PCMSolver's IEF-PCM on the same spheres, in the median of five tilings. It began from PySCF's orbitals in a small basis, and took from PySCF SMD's surface tensions and any core potentials' integrals. Open shells are unrestricted. Several fillings of the centre's open shell were tried where its levels lie close.", "water": "With outer waters, a water molecule's chemical potential is the step from (H₂O)₁₂ to (H₂O)₁₃, by the means of about 16 searches of each. Without them, it's that of one molecule in the continuum, at 55.34 mol/L.", "properties": "Charges, spins and Wiberg's bond orders are of ωB97M-V's orbitals in SMD, in intrinsic atomic orbitals that are built on the free atoms' Hartree–Fock orbitals. The frontier levels are that calculation's too, where the lowest empty one is often a diffuse state, and the dipole is about the centre of mass.", "tests": "Of 464 species that were searched again with twice the starts, 13 came out over 14 kJ/mol lower with outer waters, which is 2.5 powers of ten in a constant, and 13 as much higher. The largest fall was 25 kJ/mol. Of 925 searches of outer waters on ions that had several, 1 ended over 25 kJ/mol above their middle one, or the lower of two. Such a stray is left out, but wouldn't be noticed in a complex with a ligand, which nearly always has only one. In 189 reactions with no outer waters, ωB97M-V/def2-QZVPPD was 2.9 kJ/mol from the main method on average (4.2% of their free energies' mean size). In 189 reactions with no outer waters, ωB97M-V by Psi4 was 0.9 kJ/mol from the main method on average (1.3% of their free energies' mean size).", "runs": "The runs below include those on rival forms, whose warnings needn't apply to the forms that are used."}, "doubts": ["Some of these results are doubtful; see the notes after them."], "results": [{"model": "with 12 outer waters", "equation": "[Ru(H₂O)₆]³⁺ + C₆H₈N₃O₂⁻ ⇌ [Ru(C₆H₈N₃O₂)(H₂O)₃]²⁺ + 3 H₂O", "known_error": "Against 553 binding constants that were measured, or follow from measured constants, ωB97M-V's values with 12 outer waters were 2.5 powers of ten off on average (50% of their mean size), with a mean error of +1.8. The other methods' average misses were: PBE0-D3(BJ) 3.3, r²SCAN-D4 2.9, CCSD(T) 2.5 (on 131). Between like-charged cases that differ only in the ion or the ligand, the 2741 changes were off by 67% of their measured mean size, and 92% of the 1754 of a power of ten or more had the right sign. Within one oxidation state, the 2708 changes were off by 67% of their measured mean size, and 92% of the 1736 of a power of ten or more had the right sign. The check of ωB97M-V, whose marks were 2 powers of ten, 50% and 85%, was missed. For the 80 with a ligand that we class, like this one, as binding by three or more donors, the mean error was +6.2, with a standard deviation of 4.0. For the 51 with this case's charges, the mean error was +0.3, with a standard deviation of 2.1. For the 4 with this ligand, the mean error was +4.6. Too few have this ion to give an error for those.", "scatter": "Independent searches of one solute's outer waters scatter by about 6 kJ/mol, which here is a standard deviation of about 1.3 in the value.", "log₁₀ K of binding": {"ωB97M-V": 25.9, "PBE0-D3(BJ)": 27.6, "r²SCAN-D4": 26.1}, "agreement": "The 3 methods agree in sign, and span 1.7, or 7% of ωB97M-V's value. They share the structures and the model of the water, whose errors aren't in that spread."}, {"model": "with no outer waters", "equation": "[Ru(H₂O)₆]³⁺ + C₆H₈N₃O₂⁻ ⇌ [Ru(C₆H₈N₃O₂)(H₂O)₃]²⁺ + 3 H₂O", "known_error": "Against 553 binding constants that were measured, or follow from measured constants, ωB97M-V's values with no outer waters were 9.3 powers of ten off on average (185% of their mean size), with a mean error of +9.3. The other methods' average misses were: PBE0-D3(BJ) 10.0, r²SCAN-D4 10.1, LC-ωPBE-D3(BJ) 10.4, CCSD(T) 9.1 (on 188). Between like-charged cases that differ only in the ion or the ligand, the 2741 changes were off by 121% of their measured mean size, and 93% of the 1754 of a power of ten or more had the right sign. Within one oxidation state, the 2708 changes were off by 120% of their measured mean size, and 93% of the 1736 of a power of ten or more had the right sign. The check of ωB97M-V, whose marks were 2 powers of ten, 50% and 85%, was missed. For the 80 with a ligand that we class, like this one, as binding by three or more donors, the mean error was +16.8, with a standard deviation of 9.9. For the 51 with this case's charges, the mean error was +10.5, with a standard deviation of 5.4. For the 4 with this ligand, the mean error was +11.7. Too few have this ion to give an error for those.", "log₁₀ K of binding": {"ωB97M-V": 43.3, "PBE0-D3(BJ)": 45.9, "r²SCAN-D4": 45.2, "LC-ωPBE-D3(BJ)": 46.4}, "agreement": "The 4 methods agree in sign, and span 3.1, or 7% of ωB97M-V's value. They share the structures and the model of the water, whose errors aren't in that spread.", "in_another_continuum": {"ωB97M-V in C-PCM": 55.5}, "repeats": {"ωB97M-V": 43.25, "ωB97M-V/def2-QZVPPD": 42.58, "ωB97M-V by Psi4": 43.2}}], "free_energy's_parts_kJ_per_mol": {"ωB97M-V energy in a vacuum": -1451.4, "ωB97M-V SMD solvation": 1248.1, "B3LYP-D4 nuclear motion, with spin and symmetry": -43.6, "total with no outer waters": -246.9, "ωB97M-V change to the model with outer waters": 98.9, "total with 12 outer waters": -148.0}, "species": [{"species": "[Ru(H₂O)₆]³⁺", "spin": "doublet", "spins_tried": ["doublet"], "ωB97M-V_⟨S²⟩": 0.752, "coordination_number": 6, "shape": "octahedral", "bonds_to_the_centre": [{"donor": "H₂O", "B3LYP-D4_lengths_Å": [2.025, 2.026, 2.033, 2.034, 2.084, 2.084], "ωB97M-V_bond_orders": [0.41, 0.41, 0.41, 0.41, 0.35, 0.35]}], "ωB97M-V_charges_e": {"Ru": 1.47, "H₂O, on average": 0.26}, "ωB97M-V_spin_on_the_centre": 0.92, "most_positive_proton": {"on": "O", "ωB97M-V_charge_e": 0.459, "B3LYP-D4_bond_length_Å": 0.975}, "ωB97M-V_levels_eV": {"highest filled": -10.667, "lowest empty": -1.834}, "ωB97M-V_dipole_D": 0.03, "ωB97M-V_SMD_solvation_energy_kJ_per_mol": -1990.6, "B3LYP-D4_zero_point_energy_kJ_per_mol": 409.2, "symmetry_number": 24, "searched": {"relaxations by the learned potential": 396, "constitutions ranked by DFT": 6, "forms that DFT began to relax": 10}, "its_clusters_with_outer_waters": [{"hydrogen_bonds_given_to_the_outer_waters": 12, "hydrogen_bonds_taken_from_them": 2, "ωB97M-V_charge_on_them_e": 0.99, "B3LYP-D4_bonds_to_the_centre_Å": {"H₂O": [2.018, 2.02, 2.039, 2.05, 2.105, 2.11]}, "ωB97M-V_chemical_potential_less_that_with_no_outer_waters_kJ_per_mol": -108.7}, {"hydrogen_bonds_given_to_the_outer_waters": 12, "hydrogen_bonds_taken_from_them": 2, "ωB97M-V_charge_on_them_e": 0.98, "B3LYP-D4_bonds_to_the_centre_Å": {"H₂O": [2.026, 2.027, 2.041, 2.057, 2.096, 2.103]}, "ωB97M-V_chemical_potential_less_that_with_no_outer_waters_kJ_per_mol": -104.3}, {"hydrogen_bonds_given_to_the_outer_waters": 12, "hydrogen_bonds_taken_from_them": 2, "ωB97M-V_charge_on_them_e": 1.02, "B3LYP-D4_bonds_to_the_centre_Å": {"H₂O": [2.021, 2.027, 2.031, 2.058, 2.094, 2.121]}, "ωB97M-V_chemical_potential_less_that_with_no_outer_waters_kJ_per_mol": -104.6}]}, {"species": "C₆H₈N₃O₂⁻", "spin": "singlet", "the_ligands'_movable_protons_are_on": {"ring N (like atom 4)": 1}, "most_positive_proton": {"on": "N", "ωB97M-V_charge_e": 0.343, "B3LYP-D4_bond_length_Å": 1.027}, "ωB97M-V_most_negative_donor's_charge_e": -0.76, "ωB97M-V_levels_eV": {"highest filled": -8.426, "lowest empty": 1.103}, "ωB97M-V_dipole_D": 8.77, "ωB97M-V_SMD_solvation_energy_kJ_per_mol": -278.2, "B3LYP-D4_zero_point_energy_kJ_per_mol": 387.1, "symmetry_number": 1, "searched": {"relaxations by the learned potential": 440, "constitutions ranked by DFT": 8, "forms that DFT began to relax": 18}, "other_forms": [{"form": "C₆H₈N₃O₂⁻", "spin": "singlet", "the_ligands'_movable_protons_are_on": {"ring N (like atom 5)": 1}, "free_energy_above_it_with_no_outer_waters_kJ_per_mol": {"ωB97M-V": -2.7, "PBE0-D3(BJ)": -1.7, "r²SCAN-D4": -2.8, "LC-ωPBE-D3(BJ)": -2.7}}], "forms_compared_with_outer_waters": {"about": "Each is from its own search, and as DFT left it. Their free energies are by ωB97M-V and the learned potential's vibrations, and are unsure by about 10 kJ/mol. ", "forms": [{"form": "C₆H₈N₃O₂⁻", "spin": "singlet", "the_ligands'_movable_protons_are_on": {"ring N (like atom 4)": 1}, "free_energy_kJ_per_mol": 0}, {"form": "C₆H₈N₃O₂⁻", "spin": "singlet", "the_ligands'_movable_protons_are_on": {"ring N (like atom 5)": 1}, "free_energy_kJ_per_mol": 1}]}, "its_clusters_with_outer_waters": [{"hydrogen_bonds_given_to_the_outer_waters": 1, "hydrogen_bonds_taken_from_them": 7, "ωB97M-V_charge_on_them_e": -0.47, "ωB97M-V_chemical_potential_less_that_with_no_outer_waters_kJ_per_mol": -13.9}, {"hydrogen_bonds_given_to_the_outer_waters": 1, "hydrogen_bonds_taken_from_them": 8, "ωB97M-V_charge_on_them_e": -0.51, "ωB97M-V_chemical_potential_less_that_with_no_outer_waters_kJ_per_mol": -20.8}, {"hydrogen_bonds_given_to_the_outer_waters": 1, "hydrogen_bonds_taken_from_them": 7, "ωB97M-V_charge_on_them_e": -0.48, "ωB97M-V_chemical_potential_less_that_with_no_outer_waters_kJ_per_mol": -19.3}]}, {"species": "[Ru(C₆H₈N₃O₂)(H₂O)₃]²⁺", "spin": "doublet", "spins_tried": ["doublet"], "ωB97M-V_⟨S²⟩": 0.753, "coordination_number": 6, "shape": "octahedral", "opposite_each_other": ["H₂O and amine N of C₆H₈N₃O₂", "H₂O and carboxyl O of C₆H₈N₃O₂", "H₂O and ring N (like atom 4) of C₆H₈N₃O₂"], "bonds_to_the_centre": [{"donor": "carboxyl O of C₆H₈N₃O₂", "B3LYP-D4_lengths_Å": [1.986], "ωB97M-V_bond_orders": [0.53]}, {"donor": "ring N (like atom 4) of C₆H₈N₃O₂", "B3LYP-D4_lengths_Å": [2.012], "ωB97M-V_bond_orders": [0.53]}, {"donor": "amine N of C₆H₈N₃O₂", "B3LYP-D4_lengths_Å": [2.065], "ωB97M-V_bond_orders": [0.48]}, {"donor": "H₂O", "B3LYP-D4_lengths_Å": [2.087, 2.103, 2.151], "ωB97M-V_bond_orders": [0.32, 0.3, 0.26]}], "ωB97M-V_charges_e": {"Ru": 1.29, "C₆H₈N₃O₂": 0.11, "H₂O, on average": 0.2}, "ωB97M-V_spin_on_the_centre": 0.92, "the_ligands'_movable_protons_are_on": {"ring N (like atom 5)": 1}, "most_positive_proton": {"on": "O", "ωB97M-V_charge_e": 0.451, "B3LYP-D4_bond_length_Å": 0.973}, "ωB97M-V_levels_eV": {"highest filled": -9.366, "lowest empty": -1.36}, "ωB97M-V_dipole_D": 19.71, "ωB97M-V_SMD_solvation_energy_kJ_per_mol": -928.3, "B3LYP-D4_zero_point_energy_kJ_per_mol": 607.1, "symmetry_number": 1, "searched": {"relaxations by the learned potential": 264, "constitutions ranked by DFT": 28, "forms that DFT began to relax": 9}, "B3LYP-D4_harmonic_wavenumbers_cm⁻¹": "59 80 106 132 144 154 165 176 180 190 200 232 259 271 286 311 315 359 365 381 394 421 452 464 477 530 601 610 622 653 689 699 726 740 751 779 800 808 843 864 900 928 940 1001 1054 1082 1092 1166 1174 1186 1226 1240 1279 1302 1336 1363 1371 1382 1423 1494 1536 1598 1600 1602 1621 1632 1710 3050 3120 3122 3290 3298 3444 3506 3585 3716 3723 3729 3794 3798 3800", "B3LYP-D4_atoms_Å": "Ru 0.000 0.000 0.000; N 0.239 -1.881 0.818; C 0.069 -1.710 2.285; C 1.393 -1.256 2.910; C 1.951 0.023 2.354; C 2.951 0.810 2.862; N 3.128 1.844 1.966; C 2.263 1.702 0.957; N 1.531 0.600 1.158; C -1.047 -0.685 2.521; O -1.218 0.190 1.557; O -1.700 -0.666 3.555; H 1.142 -2.324 0.614; H -0.476 -2.520 0.453; H -0.226 -2.660 2.750; H 1.257 -1.156 3.997; H 2.120 -2.071 2.759; H 3.543 0.719 3.768; H 2.175 2.383 0.115; O -0.443 1.962 -0.764; O -1.624 -0.616 -1.185; O 1.280 -0.223 -1.633; H 0.258 2.366 -1.303; H 1.018 0.191 -2.474; H -1.744 -0.154 -2.033; H 3.803 2.603 2.055; H -1.770 -1.562 -1.355; H 1.600 -1.117 -1.843; H -0.650 2.618 -0.077", "its_clusters_with_outer_waters": [{"hydrogen_bonds_given_to_the_outer_waters": 8, "hydrogen_bonds_taken_from_them": 3, "ωB97M-V_charge_on_them_e": 0.47, "B3LYP-D4_bonds_to_the_centre_Å": {"ring N (like atom 4) of C₆H₈N₃O₂": [2.016], "carboxyl O of C₆H₈N₃O₂": [2.025], "amine N of C₆H₈N₃O₂": [2.068], "H₂O": [2.06, 2.073, 2.144]}, "ωB97M-V_chemical_potential_less_that_with_no_outer_waters_kJ_per_mol": -52.1}], "the_first_cluster's_B3LYP-D4_atoms_Å": "Ru 0.000 0.000 0.000; N 0.521 -1.515 1.307; C 0.012 -1.106 2.641; C 0.985 -0.128 3.311; C 1.306 1.113 2.527; C 1.945 2.251 2.952; N 2.081 3.067 1.848; C 1.539 2.452 0.794; N 1.055 1.262 1.167; C -1.371 -0.482 2.442; O -1.536 0.143 1.312; O -2.248 -0.554 3.303; H 1.526 -1.704 1.357; H 0.065 -2.403 1.041; H -0.095 -1.983 3.293; H 0.585 0.152 4.297; H 1.918 -0.686 3.501; H 2.316 2.536 3.932; H 1.491 2.868 -0.208; O -0.745 1.576 -1.248; O -1.082 -1.338 -1.156; O 1.587 -0.212 -1.297; H -0.196 1.724 -2.054; H 1.389 0.151 -2.203; H -1.282 -1.087 -2.096; H 2.527 4.006 1.832; H -1.908 -1.721 -0.750; H 1.920 -1.159 -1.372; H -0.946 2.439 -0.787; O -3.289 1.137 -2.277; H -3.572 1.936 -2.746; H -2.388 1.345 -1.936; O 2.424 -2.683 -1.285; H 3.046 -2.938 -1.982; H 1.679 -3.339 -1.339; O 0.391 -4.484 -1.342; H -0.187 -4.321 -0.558; H -0.183 -4.344 -2.110; O -1.635 -0.579 -3.680; H -2.407 -0.019 -3.439; H -1.956 -1.238 -4.314; O 1.911 2.078 -5.645; H 2.866 1.908 -5.655; H 1.836 3.045 -5.697; O 3.303 5.601 1.856; H 4.023 5.692 1.212; H 2.697 6.330 1.649; O -3.227 -2.419 0.008; H -3.763 -1.851 0.626; H -3.864 -2.861 -0.573; O 0.650 0.998 -3.462; H -0.094 0.447 -3.788; H 1.103 1.389 -4.247; O -1.674 3.605 0.179; H -2.499 3.100 0.363; H -1.960 4.402 -0.291; O -4.612 -0.844 1.747; H -4.626 0.026 1.301; H -3.908 -0.731 2.422; O -1.107 -3.909 0.883; H -1.298 -4.568 1.566; H -1.965 -3.471 0.670; O -3.697 1.673 0.551; H -3.764 1.460 -0.402; H -2.939 1.126 0.862"}], "notes_on_the_results": {"doubts": ["[Ru(H₂O)₆]³⁺: Psi4's energy in water changes by 0.04 eV on another tiling of its cavity."]}, "run_times": ["a search by a learned potential (OrbMol-v2, with a cheap continuum), with single points by B3LYP-D4 in C-PCM water in PySCF, 3 runs (3 to 19 atoms): 18 to 195 s each on 8 vCPUs (AMD EPYC).", "relaxation of the likeliest forms by B3LYP-D4 in C-PCM water, in PySCF, 4 runs (19 atoms): 378 to 863 s each on 8 vCPUs (AMD EPYC).", "a search by a learned potential (OrbMol-v2, with a cheap continuum), with single points and forces by B3LYP-D4 in C-PCM water in PySCF (19 atoms): 160 s on 8 vCPUs (Intel Xeon).", "relaxation of the likeliest forms by B3LYP-D4 in C-PCM water, in PySCF (3 atoms): 17 s on 4 vCPUs (AMD EPYC).", "vibrations by B3LYP-D4 in C-PCM water, in PySCF (3 atoms): 5 s on 4 vCPUs (AMD EPYC).", "def2-TZVPD single points in PySCF, in four functionals in SMD water, and in ωB97M-V also in C-PCM and a vacuum, 9 runs (3 to 19 atoms): 11 to 653 s each on 4 vCPUs (AMD EPYC, Intel Xeon).", "vibrations by B3LYP-D4 in C-PCM water, in PySCF, 3 runs (19 atoms): 224 to 388 s each on 16 vCPUs (AMD EPYC).", "a search of outer waters by a learned potential (OrbMol-v2, with a cheap continuum), 10 runs (55 to 65 atoms): 809 to 1,374 s each on 32 vCPUs (AMD EPYC, Intel Xeon).", "relaxation with outer waters by B3LYP-D4 in C-PCM water, in PySCF, 9 runs (55 atoms): 852 to 1,447 s each on 16 vCPUs (AMD EPYC, Intel Xeon).", "vibrations with outer waters by B3LYP-D4 in C-PCM water, in PySCF, 21 runs (55 to 65 atoms): 1,477 to 6,559 s each on 32 vCPUs (AMD EPYC, Intel Xeon).", "def2-TZVPD single points in PySCF, in three functionals in SMD water, 3 runs (55 atoms): 1,145 to 2,246 s each on 16 vCPUs (AMD EPYC).", "a search by a learned potential (OrbMol-v2, with a cheap continuum), with single points by B3LYP-D4 in C-PCM water in PySCF (19 atoms): 250 s on 16 vCPUs (AMD EPYC).", "a search by a learned potential (OrbMol-v2, with a cheap continuum), with single points and forces by B3LYP-D4 in C-PCM water in PySCF, 2 runs (19 to 35 atoms): 260 to 2,790 s each on 16 vCPUs (AMD EPYC).", "def2-TZVPD single points in PySCF, in three functionals in SMD water, 7 runs (55 to 65 atoms): 621 to 1,977 s each on 32 vCPUs (AMD EPYC, Intel Xeon).", "relaxation of the likeliest forms by B3LYP-D4 in C-PCM water, in PySCF (32 atoms): 3,182 s on 16 vCPUs (AMD EPYC).", "def2-TZVPD single points in PySCF, in four functionals in SMD water, and in ωB97M-V also in C-PCM and a vacuum, 4 runs (29 to 32 atoms): 1,298 to 2,034 s each on 8 vCPUs (AMD EPYC, Intel Xeon).", "vibrations by B3LYP-D4 in C-PCM water, in PySCF (29 atoms): 830 s on 32 vCPUs (AMD EPYC).", "relaxation with outer waters by B3LYP-D4 in C-PCM water, in PySCF (65 atoms): 2,308 s on 32 vCPUs (Intel Xeon).", "ωB97M-V/def2-QZVPPD single point in SMD water, in PySCF, 2 runs (19 atoms): 182 to 239 s each on 8 vCPUs (AMD EPYC, Intel Xeon).", "ωB97M-V/def2-QZVPPD single point in SMD water, in PySCF (29 atoms): 516 s on 32 vCPUs (AMD EPYC).", "ωB97M-V/def2-QZVPPD single point in SMD water, in PySCF (3 atoms): 8 s on 4 vCPUs (AMD EPYC)."]}